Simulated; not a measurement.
{"formula": "Pt2TiS6", "space_group": "C2/m", "property": "orbital make-up of the electronic states", "method": {"name": "r²SCAN+rVV10, with Löwdin's projections of the states", "program": "our DFT code", "known_error": "In our tests on 61 crystals, our DFT code and VASP agreed within 0.05 eV on a centre and 1 point on a share nine times in ten, but another choice of orbitals often changes a share by 10 to 60% of itself, and typically moves a centre by 0.1 eV, or by 0.3 for an early metal's d and 0.7 for a metal's p."}, "notes": ["Our DFT code projects the states on free atoms' orbitals, made orthogonal by Löwdin's method, and our own script averages over energy, so counts and shares are approximate.", "A shell's centre is the mean energy of the middle 80% of its filled states, over all its element's atoms, and its marks are the means around their 10% and 90% points. Its count includes its share of the bonds, so a formally empty shell has one too.", "Energies are from the valence-band top, and states are counted down to −12 eV, or −17 for Ti 3d and S 3p. A shell may have gaps between its marks, so its centre is a mean and needn't be a level. Weight in a distant band can pull a mark far out, and the centre too.", "The shares of the highest filled and the lowest empty state are means over any states that are degenerate with them. Those within 0.3 eV can differ, since a flatter band nearby can outweigh that state.", "The rest of the states lies in shells that aren't named, such as most elements' outer s, or in no orbital, as between the atoms. Most metals' empty p shells aren't projected on, so their neighbours' counts and shares take in part of that weight.", "These states are calculated without spin–orbit coupling, which would split Pt 5d."], "caution": "The crystal's structure or ground state is in some doubt; see the notes after the results.", "structure": {"cell": {"a": 11.653, "b": 3.495, "c": 9.791, "beta": 116.66}, "sites": [["Pt", "4i", 0.3363, 0, 0.6705], ["Ti", "2a", 0, 0, 0], ["S", "4i", 0.0065, 0, 0.2525], ["S", "4i", 0.3187, 0, 0.4195], ["S", "4i", 0.3371, 0, 0.9175]], "relaxed_in": "r²SCAN+rVV10", "starting_structure": "a calculated one from the Alexandria database"}, "values": {"filled_shells": {"Pt 5d": {"electrons_per_atom": 8.2, "centre_eV": -4.29, "lower_mark_eV": -6.3, "upper_mark_eV": -1.6}, "Ti 3d": {"electrons_per_atom": 2.5, "centre_eV": -3.13, "lower_mark_eV": null, "upper_mark_eV": -1.4}, "S 3p": {"electrons_per_atom": 4.4, "centre_eV": -3.21, "lower_mark_eV": -6.2, "upper_mark_eV": -0.9}}, "shares_within_0.3_eV_of_the_valence_band_top_percent": {"S 3p": 82, "Pt 5d": 14, "Ti 3d": 2, "the rest": 2}, "shares_within_0.3_eV_of_the_conduction_band_bottom_percent": {"Ti 3d": 64, "S 3p": 20, "Pt 5d": 11, "the rest": 5}, "shares_of_the_highest_filled_state_percent": {"S 3p": 74, "Pt 5d": 24, "the rest": 2}, "shares_of_the_lowest_empty_state_percent": {"Ti 3d": 80, "S 3p": 12, "Pt 5d": 1, "the rest": 7}}, "ground_state": {"method": "r²SCAN+rVV10", "program": "our DFT code", "energy_above_hull_meV_per_atom": 49, "magnetic_order": "none"}, "notes_on_the_results": {"notes": ["Part of Ti 3d lies far down, among the s bands, which pull its lower mark down to −8.3 eV, so that isn't given as a value.", "The remaining notes are on the crystal's structure and ground state.", "At its size, the gap in r²SCAN+rVV10 is typically 20 to 40% too narrow, by our tests, and can be under half the real one."]}, "run_times": {"this_property": ["Our DFT code, r²SCAN+rVV10 single point with density of states (9 atoms, 9×9×9 k-mesh, 17×17×17 k-mesh for the density of states): 81 s on 16 vCPUs (AMD EPYC)."]}}